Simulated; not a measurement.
{"material": "amorphous BeO on SiGe", "family": "amorphous insulators on silicon, germanium and other cubic channels", "design": {"channel": "SiGe", "host": "Be", "guest": null, "share": 0.4, "nitrogen": 0}, "what": "band alignment of amorphous BeO and SiGe(001), as the mean of 10 stacks", "method": "A stack is periodic, with two abrupt interfaces on SiGe(001), and has no native oxide, interlayer, hydrogen or fixed charge. The insulator has just enough extra anions to take the electrons of the faces' cut bonds. The channel is an unstrained, ordered cell of eight atoms, and not a random alloy. The insulator was melted and quenched between the faces by the learned potential PET-MAD, with every mass set to 25 u, under restraints that keep the channel whole, its back bonds free of anions, the anions apart and the film unpolarised. Then r²SCAN relaxed it for up to about eight steps at one k-point, with the channel's inner planes held, and lined up the two sides by the potentials at their atoms. The insulator's edges are medians over 6 cells of the glass alone, which PET-MAD quenched and r²SCAN relaxed. They are from PBE0 with 1/ε∞ of exact exchange, in one snapshot of PET-MAD's zero-point and 300 K vibrations. The channel's edges are HSE06's at r²SCAN's lattice, with the valence edge raised as spin–orbit coupling raises r²SCAN's. The code is our DFT code, but for the channel's lattice and spin–orbit shift and the glass's ε∞, which are VASP's. The optical permittivity is from r²SCAN in VASP.", "check_against_measurements": {"summary": "This method failed its check, against internal photoemission from one group on 12 channels and photoemission from seven groups on silicon. Between channels, a change in the insulator's conduction edge over the channel's valence edge was 0.68 eV off (root mean square), where 0.5 was allowed and predicting no change gives 0.70. A change of insulator was 0.69 eV off for electrons, against 0.64, and 0.87 for holes, against 0.92. Without silica, both were about twice as far off as predicting no change. Against internal photoemission, the conduction edges of insulators other than silica lay 0.5 eV too low on silicon, on average, and 0.5 eV too high on germanium. Barriers for holes were 0.7 eV too high on average, and Al₂O₃'s and HfO₂'s on silicon 0.9 to 2.3 eV too high. Nine of the alloy channels weren't compared, SiGe among them. The channel's gap, which the barrier for electrons subtracts, is unchecked, as are the density, the permittivity and the bonds.", "properties": {}}, "caveats": ["The potential feels no long-range field, and it sets where the ions near the interface end up, and so the interface's dipole. Melting eight pairs again in r²SCAN moved their mean barriers by up to 0.7 eV, and the standard errors leave that out.", "A stack has a gap if r²SCAN gives it over 0.3 eV at its one k-point. The others are averaged in, and the mean is unsound if they are the majority.", "By our own rule, a cell is partly crystallised if its cations' strongest Bragg peak is over half a perfect crystal's. Glassy ones have 0.15 to 0.4 of it, and some lie between.", "The hybrid's gaps of these glasses can miss those of real films by about 2 eV either way. Silica's is 9.9 eV against a measured 8.9 (Afanas'ev and Stesmans, 2000)."], "percent_of_stacks_with_a_gap": 80.0, "channel_gap_ev": 0.881, "values": {"electron_barrier_ev": 3.646, "hole_barrier_ev": 3.808, "insulator_gap_ev": 8.335, "density_g_cm3": 2.383, "optical_permittivity": 2.65}, "standard_errors_of_sampling": {"electron_barrier_ev": 0.202, "hole_barrier_ev": 0.194, "insulator_gap_ev": 0.094, "density_g_cm3": 0.022, "optical_permittivity": 0.014}, "standard_deviation_between_stacks_ev": 0.6, "with_the_glass_edges_from": {"r2scan": {"electron_barrier_ev": 2.813, "hole_barrier_ev": 1.802}, "hse06": {"electron_barrier_ev": 3.09, "hole_barrier_ev": 2.679}, "dielectric_dependent_pbe0_at_rest": {"electron_barrier_ev": 3.817, "hole_barrier_ev": 3.963}}, "partly_crystallised_but_counted_with_the_rest": {"stacks": "0 of 10", "cells_of_the_glass": "0 of 6"}, "definitions": "The barrier for holes is the channel's valence edge less the insulator's, and that for electrons is the insulator's conduction edge less the channel's. By our own rule, the glass's valence edge passes over one filled level for every 20 anions, which in oxides usually puts it 0.2 to 0.7 eV under the highest, and with nitrogen can put it further. Its conduction edge passes over up to as many empty levels that are spread over fewer than ten atoms.", "run_times": ["r²SCAN and HSE06 on the channel's crystal in our DFT code (8 atoms): 40 s on 16 vCPUs (AMD EPYC).", "melt, quench and vibrations of the glass with PET-MAD, 6 runs (152 atoms): 3,662 to 5,825 s each on 4 vCPUs (AMD EPYC).", "r²SCAN relaxation of the glass in our DFT code, 6 runs (152 atoms): 61 to 230 s each on 16 vCPUs (AMD EPYC, Intel Xeon).", "levels of the glass in our DFT code, once with HSE06 and twice with dielectric-dependent PBE0, 6 runs (152 atoms): 126 to 235 s each on 16 vCPUs (AMD EPYC, Intel Xeon).", "melt and quench of the insulator on the channel with PET-MAD, 10 runs (280 atoms): 759 to 4,358 s each on 16 vCPUs (AMD EPYC, Intel Xeon).", "r²SCAN relaxation of the stack in our DFT code, 10 runs (280 atoms): 106 to 469 s each on 16 vCPUs (AMD EPYC, Intel Xeon)."]}